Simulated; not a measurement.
{"formula": "BaCu2GaAl2", "space_group": "Cmcm", "property": "Bader charges", "method": {"name": "r²SCAN, with Bader's analysis of the density", "program": "our DFT code", "known_error": "In our tests on over 100 crystals, our DFT code's and VASP's mean charges of an element differed by 0.01 e in the median, and by about 0.3 e at most, in perchlorates, where our DFT code's match a calculation with all the electrons."}, "notes": ["A Bader charge is not an oxidation state: in a salt it's usually smaller, and in an alloy it also counts how the atoms share the space.", "Our own script averages the atoms' charges, and gives any maximum of the density on a bond between two like atoms of a non-metal or metalloid to those atoms.", "Electrons between the atoms, as in an electride, count as an atom's unless the density has a maximum there."], "values": {"mean_charges_e": {"Ba": 1.08, "Cu": -1.09, "Ga": -0.58, "Al": 0.84}, "mean_basin_volumes_Å3": {"Ba": 26.2, "Cu": 19.3, "Ga": 20.8, "Al": 14.1}}, "structure": {"cell": {"a": 10.864, "b": 8.089, "c": 5.175}, "sites": [["Ba", "4c", 0, 0.1529, 0.25], ["Cu", "8e", 0.3004, 0, 0], ["Ga", "4c", 0, 0.5799, 0.25], ["Al", "8g", 0.2018, 0.7701, 0.25]], "relaxed_in": "r²SCAN", "starting_structure": "a calculated one from the Open Quantum Materials Database"}, "ground_state": {"method": "r²SCAN", "program": "our DFT code", "energy_above_hull_meV_per_atom": 33, "magnetic_order": "none"}, "run_times": {"this_property": ["Our DFT code, r²SCAN single point with Bader charges (12 atoms, 360 k-points): 47 s on 4 vCPUs (AMD EPYC)."]}}